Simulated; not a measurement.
{"what": "The passage of one Re atom through monolayer 1H-MoSe₂ with two neighbouring empty Se columns.", "series": ["Metals through monolayer 1H-MoSe₂ with two neighbouring empty Se columns (the metal changes)", "Re through openings in monolayer 1H-MoSe₂ (the opening changes)"], "method": "Plane-wave PAW DFT in our DFT code, with a smooth cutoff about 450 eV, Gaussian smearing of 0.01 eV, a dipole correction and a search for lower electronic states at each minimum and top. Structures, and every value that names no other method, are from r²SCAN+rVV10 on Γ alone, at its own lattice constant. The values of HSE06+rVV10, rev-vdW-DF2, RPBE are single points at those structures, and not their own minima or saddles. HSE06's rVV10 has our DFT code's own fitted damping. RPBE has no dispersion. Each value under energies includes the change that r²SCAN+rVV10 gave on a Γ-centred 3×3 k-mesh. The periodic cell is neutral, with one guest, and the sheet free-standing, with no substrate, metal film or field. Energies are static, with no zero-point or thermal terms, and with collinear spin and no spin–orbit coupling.", "search": "The learned potential PET-MAD-S 1.6 proposed the structures: it dropped the atom on up to ten spots of each face (or of one, where they're alike) and put it at 16 random places in the sheet, all within 3.1 Å of the defect's middle, and relaxed 14 ways through, of which 2 had their minima relaxed in DFT. The minima and tops given here were then relaxed in r²SCAN+rVV10, with every atom free and the cell fixed, the tops by a climbing elastic band. The atom was also dropped into the widest channel in r²SCAN+rVV10 itself. The path is the lowest over all those hops, which may be joined through copies by symmetry. Hops that looked far lower than the highest weren't climbed. No path was tried on which the atom stays behind in place of one of the sheet's, so a lower route may exist. The landings and the path were chosen on the coarser k-mesh. In choosing the deepest minimum, three more within 0.15 eV of the lowest were also compared on the finer one.", "lab_check": "The barriers are unchecked, as we found no measured one for a metal's passage through a known opening. Against related measurements, mostly on supported sheets or bulk crystals, r²SCAN+rVV10 missed two of our marks. Taking a top under the free atom's energy plus 0.3 eV as passable, it gave 4 of 5 reported outcomes (3 of them inferred with DFT's help), but not the only one that was blocked, Au at bilayer silica. For K on graphene it gave a binding 46% (0.46 eV) stronger, and a height just over 7% lower, than those on graphite, against marks of 25% and 7%. It met our marks on 6 bond lengths in graphene's holes (1.2% off on average; 4 are EXAFS fits of N-doped carbon powders) and on adatoms' sites and magnetism (5 of 6 right, but not Co's site).", "known_errors": "The search can miss a lower path or minimum. A second one, with other random starts and twice the effort, moved 5 of 58 random cases' barriers by over 0.1 eV: one down by 0.4 eV (53%), and four up by 8 to 14%. Another learned potential led DFT to a barrier over 0.1 eV lower in 2 of 27 (by 4 to 5%), and to such a deeper minimum in 1 of 28 (by 7% of its binding). Cells about twice as large moved 10 barriers by 0.05 eV on average (1.5% of their mean, but 45% of the smallest), and their binding energies by up to 7%, though the cases that depend most on the k-mesh weren't among them. In 4 cases VASP, on the same structures, differed by up to 0.02 eV in the barrier (at most 8%) and up to 0.13 eV in the binding energy (29% of that one).", "definitions": "A minimum counts if the guest has pulled none of the sheet's atoms from its place and lies within 3.9 Å of the defect's axis, or else only where no other was found. A landing is the lowest such one that an atom dropped from that side relaxed into, which can lie within the sheet, or at which the proposed paths stopped at over 2.2 Å from the middle on that side, if the way from there has the same top. A barrier is the path's top over that landing, so it leaves out the energy to get away again afterwards. The binding energy is the free atom's and the empty sheet's, less that of the deepest minimum that counts, which needn't lie on the path. A height is over the sheet's middle plane, as that lies about the atom. The solid metal is hcp Re.", "doubts": ["Some of these results are doubtful; see the notes after them."], "empty_sheet": {"cell": "Mo27Se50", "unstrained_lattice_constant_A": 3.304, "faces_are_alike": true, "widest_straight_channel_radius_to_the_nuclei_A": 2.0, "cell_moment_muB": {"r²SCAN+rVV10": 0.0, "HSE06+rVV10": 0.0, "rev-vdW-DF2": 0.0, "RPBE": 0.0}, "highest_filled_and_lowest_empty_level_from_the_upper_vacuum_eV": {"r²SCAN+rVV10": [-5.41, -4.77], "HSE06+rVV10": [-5.7, -4.52]}, "about": "This is the lowest form that was found from starts near the plain cut. One whose atoms have hopped to other sites could be lower.", "largest_move_as_the_opening_relaxed_A": 1.86}, "free_atom_moment_muB": {"r²SCAN+rVV10": 5.0, "HSE06+rVV10": 5.0, "rev-vdW-DF2": 5.0, "RPBE": 5.0}, "energies": {"barrier_from_above_eV": {"HSE06+rVV10": 0.72, "rev-vdW-DF2": 0.63, "RPBE": 0.72}, "binding_energy_eV": {"r²SCAN+rVV10": 6.12, "HSE06+rVV10": 5.88, "rev-vdW-DF2": 6.31, "RPBE": 5.1}, "top_over_the_free_atom_eV": {"r²SCAN+rVV10": -5.37, "HSE06+rVV10": -5.17, "rev-vdW-DF2": -5.67, "RPBE": -4.38}}, "rates": {"about": "log₁₀ of the passages a second of an atom at the upper landing, by Arrhenius's law with an assumed, and not calculated, attempt frequency of 10¹³ per second. It leaves out getting away on the far side, and the atom's leaving by easier ways.", "at_100_C": {"r²SCAN+rVV10": 2.9, "HSE06+rVV10": 3.3, "rev-vdW-DF2": 4.5, "RPBE": 3.3, "spread_in_decades": 1.6}, "at_400_C": {"r²SCAN+rVV10": 7.4, "HSE06+rVV10": 7.6, "rev-vdW-DF2": 8.3, "RPBE": 7.6, "spread_in_decades": 0.9}}, "landing_from_above": {"height_A": 1.22, "nearest_neighbours_A": {"Mo": [2.4, 2.44, 2.69, 3.09], "Se": [2.57, 2.58, 2.63]}, "guest_hirshfeld_moment_muB": 0.7, "guest_bader_charge_e": 0.14, "sheet_bonds_opened": ["Mo–Mo from 2.52 to 3.43 Å", "Mo–Mo from 2.70 to 4.41 Å"], "sheet_bonds_made": ["Mo–Mo from 3.89 to 2.34 Å"], "largest_move_of_a_sheet_atom_A": 1.41, "cell_moment_muB": {"r²SCAN+rVV10": 1.0, "HSE06+rVV10": 1.0, "rev-vdW-DF2": 1.0, "RPBE": 1.0}, "highest_filled_and_lowest_empty_level_from_the_upper_vacuum_eV": {"r²SCAN+rVV10": [-5.3, -4.71], "HSE06+rVV10": [-5.58, -4.63]}}, "top_of_the_path": {"nearest_neighbours_A": {"Mo": [2.34, 2.41, 2.52, 2.97], "Se": [2.61, 2.62, 2.66]}, "guest_hirshfeld_moment_muB": 0.0, "guest_bader_charge_e": 0.1, "sheet_bonds_opened": ["Mo–Mo from 2.52 to 3.11 Å", "Mo–Mo from 2.70 to 3.70 Å"], "largest_move_of_a_sheet_atom_A": 0.9, "cell_moment_muB": {"r²SCAN+rVV10": 1.0, "HSE06+rVV10": 1.0, "rev-vdW-DF2": 1.0, "RPBE": 1.0}, "highest_filled_and_lowest_empty_level_from_the_upper_vacuum_eV": {"r²SCAN+rVV10": [-5.18, -4.97], "HSE06+rVV10": [-5.47, -4.94]}, "energy_of_bending_the_sheet_alone_eV": 2.22}, "path": {"about": "From above to below, in r²SCAN+rVV10, without the finer mesh. Energies count from the landing from above, and the images' include the smearing's entropy.", "steps": [{"minimum_eV": 0.0, "height_A": 1.22, "nearest_neighbours_A": {"Mo": [2.4, 2.44, 2.69, 3.09], "Se": [2.57, 2.58, 2.63]}}, {"hop": "climbed", "top_eV": 0.76, "images_height_A": [1.22, 0.84, 0.32, 0.24, 0.06, 0.0], "images_eV": [0.0, 0.35, 0.76, 0.72, 0.57, 0.35], "images_cell_moment_muB": [1.0, 1.0, 1.0, 1.0, 1.0, 1.0]}, {"minimum_eV": 0.35, "height_A": 0.0, "nearest_neighbours_A": {"Mo": [2.33, 2.51, 2.8, 3.03], "Se": [2.6, 2.6, 2.62, 2.62]}}, {"hop": "climbed", "top_eV": 0.76, "images_height_A": [0.0, -0.14, -0.31, -0.85, -1.22], "images_eV": [0.35, 0.68, 0.76, 0.34, 0.0], "images_cell_moment_muB": [1.0, 1.0, 1.0, 1.0, 1.0]}, {"minimum_eV": 0.0, "height_A": -1.22, "nearest_neighbours_A": {"Mo": [2.4, 2.44, 2.69, 3.09], "Se": [2.57, 2.58, 2.63]}}], "crosses_this_far_from_the_axis_A": 2.9, "higher_paths_tops_eV": [0.89, 0.93]}, "structures": {"about": "Cartesian positions in Å, from r²SCAN+rVV10, of the guest and of 24 of the sheet's atoms about its way.", "cell": [[14.866, 8.583, 0.0], [-14.866, 8.583, 0.0], [0.0, 0.0, 17.0]], "empty": ["Mo 2.14 -0.85 0.00", "Se 3.93 -1.35 1.68", "Se 3.93 -1.35 -1.68", "Se -3.90 1.49 -1.64", "Mo 5.65 -0.39 0.00", "Mo -0.38 -0.86 0.00", "Mo -2.23 2.57 0.00", "Se -2.41 4.35 1.70", "Se -2.41 4.35 -1.70", "Mo 0.11 2.32 0.00", "Se 0.83 0.56 1.72", "Se 0.83 0.56 -1.72", "Mo -0.78 5.26 0.00", "Se 0.81 4.11 1.64", "Se 0.81 4.11 -1.64", "Mo 4.16 2.47 0.00", "Se 5.73 1.48 1.66", "Se 5.73 1.48 -1.66", "Mo 2.55 5.16 0.00", "Se 4.18 4.30 1.67", "Se 4.18 4.30 -1.67", "Mo 0.88 -3.24 0.00", "Se -2.21 -1.35 1.67", "Se -2.21 -1.35 -1.67"], "landing_from_above": ["Re 1.66 -1.70 1.28", "Mo 2.82 0.39 0.05", "Se 4.14 -1.20 1.75", "Se 3.98 -1.20 -1.57", "Se -3.91 1.47 -1.65", "Mo 5.82 -0.39 -0.01", "Mo -0.34 -0.93 0.12", "Mo -2.24 2.55 -0.02", "Se -2.44 4.33 1.68", "Se -2.43 4.32 -1.72", "Mo 0.13 2.33 0.02", "Se 0.89 0.68 1.87", "Se 0.88 0.60 -1.65", "Mo -0.82 5.25 -0.02", "Se 0.78 4.15 1.65", "Se 0.78 4.11 -1.65", "Mo 4.26 2.24 -0.01", "Se 5.88 1.48 1.69", "Se 5.86 1.45 -1.72", "Mo 2.48 5.13 -0.01", "Se 4.11 4.19 1.64", "Se 4.11 4.19 -1.66", "Mo 0.69 -3.47 0.00", "Se -2.23 -1.37 1.68", "Se -2.16 -1.39 -1.64"], "top_of_the_path": ["Re 2.13 2.25 0.34", "Mo 2.56 -0.07 -0.15", "Se 3.96 -1.23 1.58", "Se 4.07 -1.23 -1.76", "Se -4.05 1.43 -1.71", "Mo 5.75 -0.35 -0.02", "Mo -0.38 -1.10 -0.01", "Mo -2.55 2.54 -0.03", "Se -2.47 4.35 1.69", "Se -2.44 4.35 -1.74", "Mo -0.36 2.07 -0.03", "Se 0.78 0.51 1.73", "Se 0.55 0.35 -1.79", "Mo -0.78 5.14 0.00", "Se 0.84 4.06 1.72", "Se 0.98 3.81 -1.48", "Mo 4.44 2.51 0.07", "Se 5.91 1.46 1.75", "Se 5.88 1.51 -1.71", "Mo 2.58 5.17 0.08", "Se 4.28 4.37 1.76", "Se 4.26 4.35 -1.62", "Mo 0.67 -3.25 -0.02", "Se -2.23 -1.39 1.68", "Se -2.27 -1.42 -1.63"]}, "notes_on_the_results": {"doubts": ["The program couldn't confirm that the top is a first-order saddle."]}, "run_times": ["relaxation with r²SCAN+rVV10 in our DFT code (3 atoms): 7 s on 8 vCPUs (AMD EPYC).", "starting structures, relaxed by the learned potential PET-MAD-S 1.6 (77 atoms): 75 s on 4 vCPUs (AMD EPYC).", "r²SCAN+rVV10 relaxations in our DFT code, with searches for lower electronic states, 30 runs (77 to 78 atoms): 185 to 1,680 s each on 16 vCPUs (AMD EPYC, Intel Xeon).", "a search for resting places and paths, by the learned potential PET-MAD-S 1.6 (78 atoms): 3,227 s on 8 vCPUs (AMD EPYC).", "r²SCAN+rVV10 climbing elastic band in our DFT code, with a search for lower electronic states at its top, 7 runs (78 atoms): 1,218 to 9,369 s each on 16 vCPUs (AMD EPYC, Intel Xeon).", "single points in our DFT code, with searches for lower electronic states, by r²SCAN+rVV10, rev-vdW-DF2, RPBE, 7 runs (1 to 78 atoms): 41 to 2,089 s each on 16 vCPUs (AMD EPYC, Intel Xeon).", "HSE06+rVV10 single point in our DFT code, started from r²SCAN+rVV10's, with searches for lower electronic states, 2 runs (78 atoms): 70 to 95 s each on one H100.", "single points in our DFT code, with searches for lower electronic states, by r²SCAN+rVV10 (77 atoms): 1,195 s on 16 vCPUs (AMD EPYC).", "HSE06+rVV10 single point in our DFT code, started from r²SCAN+rVV10's, with searches for lower electronic states, 2 runs (1 to 77 atoms): 19 to 102 s each on one H200.", "r²SCAN+rVV10 relaxation of the solid metal in our DFT code (2 atoms): 11 s on 8 vCPUs (AMD EPYC)."]}